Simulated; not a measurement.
{"formula": "NdCrO3", "space_group": "Pnma", "property": "magnetic ground state among collinear orders", "method": {"name": "r²SCAN+U (U = 1 eV on Cr)", "program": "our DFT code", "known_error": "On oxides and halides with a U in our tests, it told rightly whether a magnet has a net moment or is an antiferromagnet in 158 of 184, missed measured ordered moments by 0.3 μB on average, and gave an order to 10 of 11 that really have none. Its competing phases and elements may have used one too. Put on one zero, their energies agreed within 0.13 meV per atom in nine of ten, but about one magnetic run in fifty ended in another state."}, "notes": ["The moments are spins alone, and a site's is that within a sphere whose radius is about 0.4 of its atom's shortest bond.", "Nd is calculated as trivalent, with its 4f electrons held in the core, so their moment and levels are left out. Its PAW file is pslibrary's, regenerated with an added f projector that was set by agreement with VASP.", "In our tests on oxides, the gap in r²SCAN with a U missed measured ones by 0.5 eV on average, and was about as often too wide as too narrow."], "caution": "Some of these results are doubtful; see the notes after them.", "structure": {"cell": {"a": 5.517, "b": 7.714, "c": 5.428}, "sites": [["Nd", "4c", 0.0456, 0.25, 0.4895], ["Cr", "4a", 0, 0, 0], ["O", "4c", 0.4816, 0.25, 0.5805], ["O", "8d", 0.2113, 0.543, 0.7105]], "relaxed_in": "r²SCAN+U (U = 1 eV on Cr)", "starting_structure": "a measured one from the Crystallography Open Database"}, "values": {"magnetic_order_without_4f_moments": "antiferromagnetic", "kind_of_order_is_decided_in_this_method": true, "net_moment_without_4f_moments_μB_per_formula_unit": 0.0, "site_moments_without_4f_moments_μB": {"Cr": [2.38, -2.38]}, "list_of_orders": [{"order": "the ground state's order (spins opposed in all of the Cr–Cr pairs at 3.87 Å, none at 5.43 Å and none at 5.47 Å)", "energy_meV_per_magnetic_atom": -44}, {"order": "spins opposed in 5/6 of the Cr–Cr pairs at 3.87 Å, none at 5.43 Å and half at 5.47 Å", "energy_meV_per_magnetic_atom": -37}, {"order": "spins opposed in 2/3 of the Cr–Cr pairs at 3.87 Å, all at 5.43 Å and half at 5.47 Å", "energy_meV_per_magnetic_atom": -31}, {"order": "spins opposed in 2/3 of the Cr–Cr pairs at 3.87 Å, none at 5.43 Å and all at 5.47 Å", "energy_meV_per_magnetic_atom": -30}, {"order": "parallel spins", "energy_meV_per_magnetic_atom": 0}]}, "measured": ["The measured magnetic order of its Cr atoms is antiferromagnetic, in a G-type pattern, at 1.6 K, by neutron diffraction, on a sintered pellet (McDannald et al., Physical Review B, 2016).", "A real order can be non-collinear, or repeat over a longer distance than any of the few arrangements that are calculated."], "ground_state": {"method": "r²SCAN+U", "program": "our DFT code", "energy_above_hull_meV_per_atom": 0}, "notes_on_the_results": {"notes": ["By their coarse meshes of k-points, the list's energies can be several meV off.", "Spins are opposed in all of the Cr–Cr pairs at 3.87 Å and in none at 5.43 Å. The spins form alternating (110) layers, 2.2 Å apart. The pairs that O bridges at over 140° are Cr–O–Cr at 3.87 Å (154°), all opposed.", "This is the lowest state found from 18 collinear starts. The list's distances and energies, per Cr, are from rougher runs with fewer k-points, on the structure relaxed from parallel spins. With the two compared states relaxed and with the full k-points, this state lies 46 meV per Cr below parallel spins. The list leaves out further states, from −30 up."]}}